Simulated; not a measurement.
{"formula": "Lu2Mo3O12", "space_group": "Pbcn", "property": "point defect", "of": {"defect": "interstitial Lu"}, "method": {"name": "r²SCAN supercell at one k-point, searched from several starting structures in PBEsol, corrected for its size, and set against HSE06's band edges", "program": "VASP 6.6.1, with our DFT code for the band edges and the permittivity, and pydefect 0.10.1 for the correction"}, "notes": ["Charges from +3 to −1 were calculated, in a supercell of 68 atoms whose images lie 9.9 Å apart. There, at one mean-value k-point, away from Γ, VASP relaxed 14 defect structures with PBEsol, and then, with r²SCAN, the best at each charge that the defect held. A relaxation stops, often at its first step in the second functional, once it is predicted to gain under 4 meV more in the first or 8 meV in the second, and that gain is counted. One that runs out of steps may have up to 50 meV left. The size correction (after Kumagai and Oba) uses a static permittivity of 6.7 to 7.3 by axis.", "The remaining notes are on the crystal's structure and ground state.", "In a wide-gap oxide of Ti, V, Nb, Ta, Mo or W, the gap in r²SCAN is typically 0 to 15% below the measured edge of absorption, by our tests."], "caution": "Some of these results are doubtful; see the notes after them.", "structure": {"cell": {"a": 13.753, "b": 9.877, "c": 9.982}, "sites": [["Lu", "8d", 0.1183, 0.2492, 0.0338], ["Mo", "4c", 0, 0.974, 0.25], ["Mo", "8d", 0.1439, 0.3939, 0.383], ["O", "8d", 0.0312, 0.3221, 0.4268], ["O", "8d", 0.0602, 0.1286, 0.8682], ["O", "8d", 0.0858, 0.0778, 0.1684], ["O", "8d", 0.1399, 0.4298, 0.9102], ["O", "8d", 0.1668, 0.3616, 0.2122], ["O", "8d", 0.2364, 0.3216, 0.4826]], "relaxed_in": "r²SCAN", "starting_structure": "a calculated one from the Materials Project"}, "values": {"host_band_gap_eV": 5.49, "stable_charges": [3, 2, 1, 0], "transition_levels": [{"charges": "+3/+2", "above_valence_band_eV": 3.34, "below_conduction_band_eV": 2.15}, {"charges": "+2/+1", "above_valence_band_eV": 4.21, "below_conduction_band_eV": 1.27}, {"charges": "+1/0", "above_valence_band_eV": 4.76, "below_conduction_band_eV": 0.72}], "formation_energy_with_fermi_level_at_valence_band_top_eV": {"+3": -7.52, "+2": -4.18, "+1": 0.04, "0": 4.8}, "formation_energy_with_fermi_level_in_mid_gap_eV": 0.71, "growth_for_these_energies": {"favours_the_defect": "most", "chemical_potentials_from_elements_at_0_K_eV": {"Lu": -6.23}, "in_equilibrium_with": ["solid Lu₂MoO₆ from the Materials Project", "solid MoO₂ from the Materials Project"]}, "opposite_growth": {"chemical_potentials_from_elements_at_0_K_eV": {"Lu": -8.86}, "in_equilibrium_with": ["O₂ gas at 1000 K and 1 bar", "solid Lu₂Mo₄O₁₅ from the Materials Project"], "adds_to_formation_energy_eV": 2.62}, "unpaired_electrons": {"+3": 0, "+2": 1, "+1": 2, "0": null}, "capture_of_a_carrier": {"charge_before": 2, "captures": "hole", "zero_phonon_line_eV": 3.34, "relaxation_energy_eV": 1.26, "mean_phonon_energy_meV": 76, "huang_rhys_factor": 16.7, "classical_barrier_to_nonradiative_capture_eV": 0.86, "emission_peak_if_radiative_eV": 2.08, "emission_width_at_300_K_eV": 0.77}}, "ground_state": {"method": "r²SCAN", "program": "our DFT code", "energy_above_hull_meV_per_atom": 0, "magnetic_order": "none"}, "notes_on_the_results": {"notes": ["Aligned by the mean electrostatic potential, HSE06's valence-band top lies 0.72 eV below r²SCAN's, and its conduction-band bottom 0.37 eV above r²SCAN's, whose gap is 4.39 eV with the supercell's settings. Unless it is said below, a deep level stays put while those edges move, so its depth changes by that edge's shift.", "No negative state was found to be stable in the gap (though the crossing (0/−1) lies only 0.24 eV inside the conduction band).", "At a charge of +3, it has 6 O at 2.19 to 2.38 Å, and 2 O atoms have moved 0.7 to 0.8 Å towards it. At a charge of +2, with one unpaired electron and 82% of the atoms' spin on one Mo, it has 6 O at 2.15 to 2.37 Å, and 2 O atoms have moved 0.6 to 0.8 Å towards it. At a charge of +1, with two unpaired electrons and 84% of the atoms' spin on two Mo, it has 6 O at 2.22 to 2.33 Å, and one O atom has moved 1.1 Å towards it. At a charge of 0, with one unpaired electron and 75% of the atoms' spin on three Mo, it has 6 O at 2.24 to 2.34 Å, and one O atom has moved 1.1 Å towards it.", "From its element at 0 K, whatever else that would form, it costs 6.23 eV less.", "At a charge of +2 the defect can capture a hole from the valence-band top, which frees 3.34 eV. The atoms then move, by 2.7 amu^½ Å in mass-weighted distance, and give 1.26 eV to phonons, so the emission peaks at 2.08 eV. Of that relaxation, 0.28 eV is the correction for the cell's size, mostly for the ions' polarisation beyond it. The motion and its forces are only those within the cell. By the forces that set off that motion, the phonons' mean energy is 76 meV, and so the Huang–Rhys factor is 17. That makes the band 0.73 eV wide at half its height in the cold, and 0.77 eV at 300 K. The two states' parabolas cross 0.86 eV up, which is the classical barrier to capture without light. Any error in HSE06's gap passes into these energies. Stiff modes rule the phonons' mean energy, so the Huang–Rhys factor is a lower bound. The hole is taken from its band's edge, though by this method it first traps itself in this crystal, by 0.65 eV, which would lower the zero-phonon line by as much. In our tests in GaN, this method's emission peaks were 0.15 to 0.9 eV too low.", "The spin isn't settled, since with three unpaired electrons the charge of 0 lies only about 0.01 eV higher than with one.", "These numbers aren't settled, and are only for information. With the Fermi level at the valence-band top, the formation energy came out at 10.53 eV at a charge of −1.", "O₂ is taken as no richer than at 1000 K and 1 bar, and all else is at 0 K. With the Fermi level less than 2.51 eV above the valence-band top its energy is below zero, so it would form until it had pushed the Fermi level back.", "The size correction reaches 2.1 eV, so the energy at a charge of +3 is less sure. Each charge's spin was chosen at a k-point that splits degenerate levels, and in PBEsol unless another came close there, so a higher one may be the true one. Only its likeliest places were calculated, so a lower one may have been missed. Only the nearest neighbours are listed, so longer bonds may be left out. In such a compound of Mo, HSE06's gap may be too wide as well as too narrow, and the levels' depths err with it. The edges' error also passes into the formation energies of charged states, and of those with a shallow or localised carrier."], "on_the_method": {"known_error": "This sort of defect wasn't checked systematically, but donors' levels deeper than 0.1 eV were 0.4 eV from measured ones on average, and anion vacancies' 0.6 eV; formation energies were 0.5 eV off for Schottky and Frenkel pairs, nearly all in halides, and a like calculation of neutral oxygen vacancies was 0.8 eV off."}}, "run_times": {"this_property": ["Our DFT code, r²SCAN single point (68 atoms, 8 k-points): 43 s on 4 vCPUs (Intel Xeon 6975P-C).", "Our DFT code, HSE06 single point with band energies (68 atoms, 4 k-points, bands at 4 k-points): 17 min on 32 vCPUs (AMD EPYC).", "Our DFT code, r²SCAN single point with band energies (68 atoms, 3×3×3 k-mesh, bands at 4 k-points): 2.1 min on 4 vCPUs (Intel Xeon Platinum 8259CL).", "Our DFT code, r²SCAN DFPT Γ-point phonons, permittivity and Born charges with their ground state (68 atoms, 8 k-points, further k-points of its own for the field's response): 8.0 min on 16 vCPUs (AMD EPYC).", "pydefect, finite-size charge corrections, 18 runs: 2 to 4 s each on 4 vCPUs, summing to 42 s.", "Its runs, timed or not, include those on the perfect crystal, and any on an element, but not those behind its hull of competing phases."]}}